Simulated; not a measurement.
{"formula": "AgIr(SO4)2", "space_group": "C2/m", "property": "Bader charges", "method": {"name": "r²SCAN, with Bader's analysis of the density", "program": "our DFT code", "known_error": "In our tests on over 100 crystals, our DFT code's and VASP's mean charges of an element differed by 0.01 e in the median, and by about 0.3 e at most, in perchlorates, where our DFT code's match a calculation with all the electrons."}, "notes": ["Sites are numbered by element in the order of the structure's list, and are given only where an element's atoms differ by 0.05 e or more.", "A Bader charge is not an oxidation state: in a salt it's usually smaller, and in an alloy it also counts how the atoms share the space.", "Our own script averages the atoms' charges, and gives any maximum of the density on a bond between two like atoms of a non-metal or metalloid to those atoms.", "The values leave out spin–orbit coupling.", "The remaining notes are on the crystal's structure and ground state.", "r²SCAN puts Cu's and Ag's filled d levels too high, so such a compound's gap is typically 0.8 to 1.5 eV too narrow, and can close."], "values": {"mean_charges_e": {"Ag": 0.82, "Ir": 1.65, "S": 4.04, "O": -1.32}, "charges_of_unlike_sites_e": {"O1": -1.31, "O2": -1.37, "O3": -1.29}, "mean_basin_volumes_Å3": {"Ag": 19.5, "Ir": 13.3, "S": 3.7, "O": 13.6}}, "structure": {"cell": {"a": 7.971, "b": 5.164, "c": 7.334, "beta": 93.21}, "sites": [["Ag", "2a", 0, 0, 0], ["Ir", "2c", 0, 0, 0.5], ["S", "4i", 0.3666, 0, 0.7143], ["O", "4i", 0.2544, 0, 0.5464], ["O", "4i", 0.2884, 0, 0.8865], ["O", "8j", 0.0209, 0.2643, 0.2932]], "relaxed_in": "r²SCAN", "starting_structure": "a calculated one, made by putting other elements into a structure from the Materials Project or the Crystallography Open Database and relaxing it with the learned potential PET-OMat"}, "ground_state": {"method": "r²SCAN", "program": "our DFT code", "energy_above_hull_meV_per_atom": 0, "magnetic_order": "none"}, "run_times": {"this_property": ["Our DFT code, r²SCAN single point with Bader charges (12 atoms, 288 k-points): 21 s on 4 vCPUs (AMD EPYC)."]}}